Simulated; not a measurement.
{"series": "ZrO2 with 2n Gd on cation sites and n anion vacancies, in a cell of 32 formula units, as a (111) film at -2% strain", "what_changes": "the number n", "about": "These values are gathered from the members' own records, and the series may have further members that aren't given here. A pair of members is compared in the methods that have both. The methods disagree on it if two put it in opposite orders, each by more than any stated margin, and it's otherwise too close to tell if one is within that margin. Signs are counted likewise. A percentage is null where the mean size is within the margin. Agreement between methods doesn't show that they're right.", "quantities": [{"quantity": "the tetragonal (P4₂/nmc) phase's energy over that of the polar phase in the film's named orientation, in meV per formula unit", "methods_and_checks": ["DFT, from structures that the learned potential PET-MAD proposed. Each semilocal functional has its own relaxations, and any other method is a single point on those of r²SCAN+rVV10. A film is a bulk cell, strained from its own composition's stress-free polar phase. This phase takes its lowest orientation on that plane in r²SCAN+rVV10, while the polar one that it's set against isn't turned. The other methods mostly keep that orientation, which needn't be their lowest. The nearest checks against measurements follow, for r²SCAN+rVV10. The tetragonal phase's energy over the monoclinic's at 0 K, against the heats of that change in hot HfO2 and ZrO2: 28% too high on 2 values (mark 30%); the change is 98% off. This missed our marks. Whether the dopants with which one lab found a high remanent polarisation (Y, La, Sr, Ba, Nd, Sm and Er) favour polar over monoclinic HfO2, at 6.25%, more than those with a low one (Al, Ga, In, Mg, Co and Ni): 42 of 42 pairs go the right way. This met our marks. The order within either group wasn't tested. Which way HfO2's phases move with more Y, Sr, Ba, Mg or Ce, against experiment: 5 of 6 go the right way. This met our marks. The wrong one is Mg's."], "members": [{"member": "n = 0 (Zr32O64)", "r²SCAN+rVV10": 8.3, "r²SCAN": 10.9, "PBEsol": 7.7, "LDA": -9.1, "HSE06": 11.9}, {"member": "n = 1 (Zr30Gd2O63)", "note": "The polar phase isn't kept in LDA. Its own record lists a doubt. The cell that is listed as the polar phase is strongly distorted, and lies 37% of the way to the tetragonal phase.", "r²SCAN": -8.7, "PBEsol": -12.4, "HSE06": -6.2}, {"member": "n = 2 (Zr28Gd4O62)", "note": "No value, as the polar phase relaxed to a structure nearer to the tetragonal phase."}]}, {"quantity": "the best-oriented polar phase's energy over that of the polar phase in the film's named orientation, in meV per formula unit", "methods_and_checks": ["DFT, from structures that the learned potential PET-MAD proposed. Each semilocal functional has its own relaxations, and any other method is a single point on those of r²SCAN+rVV10. A film is a bulk cell, strained from its own composition's stress-free polar phase. This phase takes its lowest orientation on that plane in r²SCAN+rVV10, while the polar one that it's set against isn't turned. The other methods mostly keep that orientation, which needn't be their lowest. The nearest checks against measurements follow, for r²SCAN+rVV10. The tetragonal phase's energy over the monoclinic's at 0 K, against the heats of that change in hot HfO2 and ZrO2: 28% too high on 2 values (mark 30%); the change is 98% off. This missed our marks. Whether the dopants with which one lab found a high remanent polarisation (Y, La, Sr, Ba, Nd, Sm and Er) favour polar over monoclinic HfO2, at 6.25%, more than those with a low one (Al, Ga, In, Mg, Co and Ni): 42 of 42 pairs go the right way. This met our marks. The order within either group wasn't tested. Which way HfO2's phases move with more Y, Sr, Ba, Mg or Ce, against experiment: 5 of 6 go the right way. This met our marks. The wrong one is Mg's."], "members": [{"member": "n = 0 (Zr32O64)", "r²SCAN+rVV10": -0.4, "r²SCAN": -0.4, "PBEsol": -0.4, "LDA": -0.3, "HSE06": -0.4}, {"member": "n = 1 (Zr30Gd2O63)", "note": "The polar phase isn't kept in LDA. Its own record lists a doubt. The cell that is listed as the polar phase is strongly distorted, and lies 37% of the way to the tetragonal phase. The cell that is listed as the best-oriented polar phase is strongly distorted, and lies 37% of the way to the tetragonal phase. In LDA, the best-oriented polar phase relaxed to a structure nearer to the cubic phase.", "r²SCAN+rVV10": 0.0, "r²SCAN": 0.0, "PBEsol": 0.0, "HSE06": 0.0}, {"member": "n = 2 (Zr28Gd4O62)", "note": "No value, as the polar phase relaxed to a structure nearer to the tetragonal phase."}], "agreement": {"margin": 2.0, "all methods": {"on_each_member's_sign": {"agree": 0, "disagree": 0, "too_close_to_tell": 2}, "on_each_pair's_order": {"agree": 0, "disagree": 0, "too_close_to_tell": 1}}, "r²SCAN against r²SCAN+rVV10": {"on_each_member's_sign": {"agree": 0, "disagree": 0, "too_close_to_tell": 2}, "on_each_pair's_order": {"agree": 0, "disagree": 0, "too_close_to_tell": 1}, "mean_difference": 0.0, "mean_absolute_difference_as_percent_of_the_mean_size": null, "mean_absolute_difference_in_changes_between_members_as_percent_of_their_mean_size": null}, "PBEsol against r²SCAN+rVV10": {"on_each_member's_sign": {"agree": 0, "disagree": 0, "too_close_to_tell": 2}, "on_each_pair's_order": {"agree": 0, "disagree": 0, "too_close_to_tell": 1}, "mean_difference": 0.0, "mean_absolute_difference_as_percent_of_the_mean_size": null, "mean_absolute_difference_in_changes_between_members_as_percent_of_their_mean_size": null}, "HSE06 against r²SCAN+rVV10": {"on_each_member's_sign": {"agree": 0, "disagree": 0, "too_close_to_tell": 2}, "on_each_pair's_order": {"agree": 0, "disagree": 0, "too_close_to_tell": 1}, "mean_difference": 0.0, "mean_absolute_difference_as_percent_of_the_mean_size": null, "mean_absolute_difference_in_changes_between_members_as_percent_of_their_mean_size": null}}}, {"quantity": "the polar phase's gap, in eV", "methods_and_checks": ["DFT, from structures that the learned potential PET-MAD proposed. Each semilocal functional has its own relaxations, and any other method is a single point on those of r²SCAN+rVV10. A film is a bulk cell, strained from its own composition's stress-free polar phase. The gap counts a defect's level. The nearest checks against measurements follow. The HSE06 gap, against a film of Hf0.5Zr0.5O2: 6% too high on 1 value (mark 10%). This met our marks."], "members": [{"member": "n = 0 (Zr32O64)", "r²SCAN+rVV10": 4.45, "r²SCAN": 4.44, "PBEsol": 3.9, "LDA": 3.94, "HSE06": 5.57}, {"member": "n = 1 (Zr30Gd2O63)", "note": "The polar phase isn't kept in LDA. Its own record lists a doubt. The cell that is listed as the polar phase is strongly distorted, and lies 37% of the way to the tetragonal phase.", "r²SCAN+rVV10": 4.22, "r²SCAN": 4.22, "PBEsol": 3.71, "HSE06": 5.35}, {"member": "n = 2 (Zr28Gd4O62)", "note": "No value, as the polar phase relaxed to a structure nearer to the tetragonal phase."}], "agreement": {"margin": 0.03, "all methods": {"on_each_member's_sign": {"agree": 2, "disagree": 0}, "on_each_pair's_order": {"agree": 1, "disagree": 0}}, "r²SCAN against r²SCAN+rVV10": {"on_each_member's_sign": {"agree": 2, "disagree": 0}, "on_each_pair's_order": {"agree": 1, "disagree": 0}, "mean_difference": -0.005, "mean_absolute_difference_as_percent_of_the_mean_size": 0.1, "mean_absolute_difference_in_changes_between_members_as_percent_of_their_mean_size": 4.3}, "PBEsol against r²SCAN+rVV10": {"on_each_member's_sign": {"agree": 2, "disagree": 0}, "on_each_pair's_order": {"agree": 1, "disagree": 0}, "mean_difference": -0.53, "mean_absolute_difference_as_percent_of_the_mean_size": 12.2, "mean_absolute_difference_in_changes_between_members_as_percent_of_their_mean_size": 17.4}, "HSE06 against r²SCAN+rVV10": {"on_each_member's_sign": {"agree": 2, "disagree": 0}, "on_each_pair's_order": {"agree": 1, "disagree": 0}, "mean_difference": 1.12, "mean_absolute_difference_as_percent_of_the_mean_size": 26.0, "mean_absolute_difference_in_changes_between_members_as_percent_of_their_mean_size": 4.3}}}, {"quantity": "the barrier to uniform reversal by the tetragonal structure, in meV per formula unit", "methods_and_checks": ["DFT, from structures that the learned potential PET-MAD proposed. Each semilocal functional has its own relaxations, and any other method is a single point on those of r²SCAN+rVV10. A film is a bulk cell, strained from its own composition's stress-free polar phase. A barrier is its top over the starting state, so it leaves out the larger climb from any lower structure on the way. Barriers have no measured values. The nearest checks against measurements follow, for r²SCAN+rVV10. The steepest slope of a uniform reversal's energy against its polarisation, on the route where it's least, against the coercive fields along c of (111) HfO2 films with Ce, Y or Zr: 7.7 times as large on 5 values (mark 50%). This missed our marks. Films switch by nuclei and moving walls."], "members": [{"member": "n = 0 (Zr32O64)", "r²SCAN+rVV10": 34.4, "r²SCAN": 31.0, "PBEsol": 33.0, "LDA": 32.2, "HSE06": 29.2}, {"member": "n = 1 (Zr30Gd2O63)", "note": "The polar phase isn't kept in LDA. Its own record lists a doubt. The cell that is listed as the polar phase is strongly distorted, and lies 37% of the way to the tetragonal phase.", "r²SCAN": 28.4, "PBEsol": 31.8, "HSE06": 29.2}, {"member": "n = 2 (Zr28Gd4O62)", "note": "No value, as the polar phase relaxed to a structure nearer to the tetragonal phase."}]}, {"quantity": "the barrier to uniform reversal across the cation planes, in meV per formula unit", "methods_and_checks": ["DFT, from structures that the learned potential PET-MAD proposed. Each semilocal functional has its own relaxations, and any other method is a single point on those of r²SCAN+rVV10. A film is a bulk cell, strained from its own composition's stress-free polar phase. A barrier is its top over the starting state, so it leaves out the larger climb from any lower structure on the way. Barriers have no measured values. The nearest checks against measurements follow, for r²SCAN+rVV10. The steepest slope of a uniform reversal's energy against its polarisation, on the route where it's least, against the coercive fields along c of (111) HfO2 films with Ce, Y or Zr: 7.7 times as large on 5 values (mark 50%). This missed our marks. Films switch by nuclei and moving walls."], "members": [{"member": "n = 0 (Zr32O64)", "r²SCAN+rVV10": 112.6, "r²SCAN": 126.2, "PBEsol": 119.5, "LDA": 115.5, "HSE06": 147.1}, {"member": "n = 1 (Zr30Gd2O63)", "note": "The polar phase isn't kept in LDA. Its own record lists a doubt. The cell that is listed as the polar phase is strongly distorted, and lies 37% of the way to the tetragonal phase.", "r²SCAN": 153.7, "PBEsol": 144.8, "HSE06": 176.3}, {"member": "n = 2 (Zr28Gd4O62)", "note": "No value, as the polar phase relaxed to a structure nearer to the tetragonal phase."}]}, {"quantity": "the barrier on the lowest free path found, in meV per formula unit", "methods_and_checks": ["DFT, from structures that the learned potential PET-MAD proposed. Each semilocal functional has its own relaxations, and any other method is a single point on those of r²SCAN+rVV10. A film is a bulk cell, strained from its own composition's stress-free polar phase. A barrier is its top over the starting state, so it leaves out the larger climb from any lower structure on the way. On a free path the rows of atoms needn't reverse in step, so its barrier depends on the cell's size. The main method is r²SCAN+rVV10. The other methods have only the saddle that is highest in the main one. Barriers have no measured values. The nearest checks against measurements follow, for r²SCAN+rVV10. The steepest slope of a uniform reversal's energy against its polarisation, on the route where it's least, against the coercive fields along c of (111) HfO2 films with Ce, Y or Zr: 7.7 times as large on 5 values (mark 50%). This missed our marks. Films switch by nuclei and moving walls."], "members": [{"member": "n = 0 (Zr32O64)", "r²SCAN+rVV10": 24.1, "r²SCAN": 25.2, "PBEsol": 22.7, "LDA": 24.8, "HSE06": 28.8}, {"member": "n = 1 (Zr30Gd2O63)", "note": "The polar phase isn't kept in LDA. Its own record lists a doubt. The cell that is listed as the polar phase is strongly distorted, and lies 37% of the way to the tetragonal phase.", "r²SCAN": 16.8, "PBEsol": 18.9, "HSE06": 17.0}, {"member": "n = 2 (Zr28Gd4O62)", "note": "No value, as the polar phase relaxed to a structure nearer to the tetragonal phase."}]}, {"quantity": "the polarisation that reverses by the tetragonal structure, in μC/cm²", "methods_and_checks": ["DFT, from structures that the learned potential PET-MAD proposed. Each semilocal functional has its own relaxations, and any other method is a single point on those of r²SCAN+rVV10. A film is a bulk cell, strained from its own composition's stress-free polar phase. The nearest checks against measurements follow, for r²SCAN+rVV10. The polarisation by the tetragonal route, against spontaneous ones inferred from Y-doped HfO2 films: 12% off on 3 values (mark 20%). This met our marks. That polarisation, against √3 times the remanent one of (111) HfO2 films with Ce, Y or Zr: 2.1 times as large on 5 values (mark 20%); the changes are 46% off; 2 of 2 go the right way. This missed our marks. A remanent value counts only the part of a film that is polar and switches."], "members": [{"member": "n = 0 (Zr32O64)", "r²SCAN+rVV10": 58.1, "r²SCAN": 56.1, "PBEsol": 58.6, "LDA": 60.5}, {"member": "n = 1 (Zr30Gd2O63)", "note": "The polar phase isn't kept in LDA. Its own record lists a doubt. The cell that is listed as the polar phase is strongly distorted, and lies 37% of the way to the tetragonal phase.", "r²SCAN": 41.6, "PBEsol": 43.1}, {"member": "n = 2 (Zr28Gd4O62)", "note": "No value, as the polar phase relaxed to a structure nearer to the tetragonal phase."}]}, {"quantity": "the polarisation that reverses across the cation planes, in μC/cm²", "methods_and_checks": ["DFT, from structures that the learned potential PET-MAD proposed. Each semilocal functional has its own relaxations, and any other method is a single point on those of r²SCAN+rVV10. A film is a bulk cell, strained from its own composition's stress-free polar phase. The nearest checks against measurements follow, for r²SCAN+rVV10. The polarisation by the tetragonal route, against spontaneous ones inferred from Y-doped HfO2 films: 12% off on 3 values (mark 20%). This met our marks. That polarisation, against √3 times the remanent one of (111) HfO2 films with Ce, Y or Zr: 2.1 times as large on 5 values (mark 20%); the changes are 46% off; 2 of 2 go the right way. This missed our marks. A remanent value counts only the part of a film that is polar and switches."], "members": [{"member": "n = 0 (Zr32O64)", "r²SCAN+rVV10": 64.1, "r²SCAN": 65.4, "PBEsol": 64.1, "LDA": 64.1}, {"member": "n = 1 (Zr30Gd2O63)", "note": "The polar phase isn't kept in LDA. Its own record lists a doubt. The cell that is listed as the polar phase is strongly distorted, and lies 37% of the way to the tetragonal phase.", "r²SCAN": 75.1}, {"member": "n = 2 (Zr28Gd4O62)", "note": "No value, as the polar phase relaxed to a structure nearer to the tetragonal phase."}]}]}